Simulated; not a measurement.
{"formula": "NiMnP2O7", "space_group": "C2", "property": "surface energy and band edges", "of": {"face": "(0 2 1)", "terminations": ["O, with O at 1.14 Å beneath it as cut", "O, with O at 1.05 Å beneath it as cut"]}, "method": {"name": "r²SCAN+U (U = 2.4 eV on Ni and 1.7 eV on Mn) on a slab", "program": "dft"}, "notes": ["The cut isn't flat, but goes round some atoms.", "The cut breaks 7.6 Mn–O (2.12 to 2.45 Å) and 7.6 Ni–O (2.06 to 2.11 Å) bonds per nm², for the two new faces together.", "The slab's two sides differ, so its energy and stress are their means, and any pair of numbers is in the order of the terminations.", "With a U, the d or f electrons at a face may have several states, and no other was sought.", "The slab is bare and stoichiometric. A learned potential (PET-OMat) chose its cut.", "The remaining notes are on the crystal's structure and ground state.", "In our tests on oxides, the gap in r²SCAN with a U missed measured ones by 0.5 eV on average, and was about as often too wide as too narrow.", "r²SCAN+U can choose the wrong magnetic order, or give one to a crystal that really has none."], "caution": "Some of these results are doubtful; see the notes after them.", "values": {"mean_surface_energy_J_per_m2": null, "ionisation_energy_eV": null, "electron_affinity_eV": null}, "structure": {"cell": {"a": 6.536, "b": 8.378, "c": 4.507, "beta": 102.61}, "sites": [["Ni", "2a", 0, 0, 0], ["Mn", "2a", 0, 0.3781, 0], ["P", "4c", 0.2157, 0.6757, 0.4094], ["O", "2b", 0, 0.6331, 0.5], ["O", "4c", 0.1265, 0.1837, 0.2872], ["O", "4c", 0.2023, 0.8316, 0.2365], ["O", "4c", 0.2461, 0.5313, 0.2155]], "relaxed_in": "r²SCAN+U (U = 2.4 eV on Ni and 1.7 eV on Mn)", "starting_structure": "a calculated one from the Materials Project", "slab": {"atoms": 132, "thickness_A": 18.2, "surface_cell": {"a": 6.54, "b": 12.31, "gamma": 80.8}}}, "ground_state": {"method": "r²SCAN+U", "program": "dft", "energy_above_hull_meV_per_atom": 0, "magnetic_order": "antiferromagnetic"}, "notes_on_the_results": {"notes": ["As cut, the slab has an electric field inside, from a polar cut or from charge that passes between its sides, and it wasn't relaxed. Another termination of this face needn't have one. Such a field tilts a slab's levels, and makes its energy depend on its thickness. So its figures are unreliable, and none is given as a value."], "on_the_method": {"known_error": "None applies, since it gives no value."}}, "run_times": {"this_property": ["The learned potential PET-OMat, first guess at the structure, which DFT may not use (22 atoms): 13 s on 4 vCPUs (Intel Xeon).", "The learned potential PET-OMat, screening and relaxations of candidate slabs, 7 runs: from 8 s (at most 96 atoms) to 12 min (at most 96 atoms, 9 faces) on 16 vCPUs, summing to 34 min.", "r²SCAN+U single point, 17 runs (spin-polarised): from 10 s (22 atoms, 64 k-points) to 76 min (198 atoms, 6 k-points, cell with vacuum) on 16 vCPUs (Intel Xeon), summing to 2.8 h.", "r²SCAN+U single point, 4 runs (22 atoms, spin-polarised): from 19 s (60 k-points) to 63 s (72 k-points) on 4 vCPUs, summing to 2.9 min.", "r²SCAN+U single point (198 atoms, 30 k-points, spin-polarised, cell with vacuum): 67 min on 32 vCPUs (Intel Xeon).", "r²SCAN+U relaxation in a fixed cell, 6 runs (4 k-points, spin-polarised, cell with vacuum): from 2.0 min (88 atoms, 7 steps) to 20 min (198 atoms, 8 steps) on 16 vCPUs (Intel Xeon), summing to 42 min.", "r²SCAN+U single point with band energies, 3 runs (spin-polarised, cell with vacuum): from 13 min (132 atoms, 9 k-points, bands at 17 k-points) to 35 min (198 atoms, 6 k-points, bands at 14 k-points) on 16 vCPUs (Intel Xeon), summing to 61 min.", "r²SCAN+U single point with band energies, 2 runs (22 atoms, bands at 1 k-point, spin-polarised): 23 s (24 k-points) and 45 s (45 k-points) on 4 vCPUs (Intel Xeon).", "HSE06 single point with band energies (22 atoms, 24 k-points, bands at 4 k-points, spin-polarised): 81 s on 16 vCPUs (Intel Xeon).", "HSE06 single point (88 atoms, 4 k-points, spin-polarised, cell with vacuum): 9.9 min on 16 vCPUs (Intel Xeon).", "Together these used 120 vCPU-hours.", "These runs were for 6 cuts of its faces together."]}}